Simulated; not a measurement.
{"formula": "BaS", "space_group": "Fm-3m", "property": "relaxed structure and formation energy", "method": {"name": "r²SCAN+rVV10", "program": "dft", "known_error": "On compounds with a large volume per atom in our tests, it missed measured formation enthalpies by 0.06 eV per atom and volumes by 1.7% on average. Its competing phases and elements may have used any of our builds. Put on one zero, their energies agreed within 0.13 meV per atom in nine of ten, but about one magnetic run in fifty ended in another state."}, "notes": ["A learned potential took the relaxation's first steps, and DFT finished it. No distortion of lower symmetry was looked for, except any that an order of spins or orbitals brings, so the crystal may be unstable against one.", "The hull is built from a list of measured and predicted phases of these elements, in the same method. Most of those were relaxed by a learned potential and then loosely by DFT, which in a few left the potential's cell as it was.", "The formation energy is relative to bcc Ba and orthorhombic S₈.", "The gap in r²SCAN+rVV10 is typically 20 to 30% too narrow, by our tests."], "structure": {"cell": {"a": 6.392}, "sites": [["Ba", "4a", 0, 0, 0], ["S", "4b", 0.5, 0.5, 0.5]], "relaxed_in": "r²SCAN+rVV10", "before_relaxation": {"source": "a measured one from the Crystallography Open Database", "space_group": "Fm-3m", "cell": {"a": 6.388}, "sites": [["Ba", "4a", 0, 0, 0], ["S", "4b", 0.5, 0.5, 0.5]]}}, "values": {"formation_energy_eV_per_atom": -2.449, "energy_above_hull_meV_per_atom": 0, "cohesive_energy_eV_per_atom": 5.1, "band_gap_eV": 2.5, "gap_is_direct": false, "least_direct_gap_eV": 2.61, "density_g_per_cm3": 4.31, "volume_Å3_per_atom": 32.65, "magnetic_order": "none", "dimensions_of_bonding": 3, "is_polar": false, "nearest_neighbours_Å": {"Ba–S": 3.2}, "neighbours": {"Ba": "6 S at 3.20 Å [BaS₆ octahedron]", "S": "6 Ba at 3.20 Å"}, "lowest_mixture_of_other_formulas": [{"formula": "Ba6S5", "space_group": "C2/m", "share_of_atoms": 0.688, "formation_energy_eV_per_atom": -2.197, "structure_is_from": "Alexandria"}, {"formula": "Ba2S3", "space_group": "I4_1md", "share_of_atoms": 0.312, "formation_energy_eV_per_atom": -1.958, "structure_is_from": "the Materials Project"}], "energy_above_that_mixture_meV_per_atom": -327}, "measured": ["Measured at an unlisted temperature: a = 6.388 Å (Wyckoff, Crystal Structures, volume 1, 1963; COD 9008600). The relaxed volume is 0.2% larger.", "The measured enthalpy of formation is −2.38 eV per atom, at 298 K, taken here to be of the form with space group Fm-3m (quoted by Stevanović et al., Physical Review B, 2012).", "The measured band gap is 3.88 eV, at an unstated temperature, taken here to be of the form with space group Fm-3m (quoted by Pozhivatenko, Ukrainian Journal of Physics, 2020).", "The measured optical gap is 3.88 eV, at an unstated temperature, taken here to be of the form with space group Fm-3m (quoted by Bouhemadou et al., 2006).", "The measured melting point is 2500 K (quoted by Seko et al., arXiv:1310.1546, 2013).", "The measured heat capacity is 24.69 J/(K·mol of atoms), at room temperature (quoted by Wang et al., arXiv:2601.11899, 2026).", "The measured standard entropy is 39.1 J/(K·mol of atoms), at 298 K, from a thermochemical table (quoted by the CRC Handbook of Chemistry and Physics, 2000).", "The measured highest infrared-active phonon that isn't an LO mode is 150 cm⁻¹, by infrared reflection, on a single crystal (quoted by Rakesh Roshan et al., arXiv:2110.13857, 2021).", "A measured enthalpy of formation is usually for about 298 K, and from the elements in their standard states. It includes zero-point motion and the heat that the compound and its elements take up from 0 K, which a calculated formation energy leaves out.", "A measured gap includes the effects of vibrations and of spin–orbit coupling, which usually narrow it, and an optical one is lower again by the exciton's binding. Where the gap is indirect, a value that isn't said to be direct or indirect may be the lowest direct gap.", "Measured: band gap 3.8 eV (rock salt).", "Measured: band gap 3.81 eV (NaCl type, single crystal, 2 K, indirect, X conduction band to Gamma valence band).", "Measured: band gap 4.0 eV.", "Measured: cohesive energy 218 kcal/mol.", "Measured: cohesive energy 4.7 eV per atom (from formation heats).", "Measured: cohesive energy 918 kJ/mol (heats of formation).", "Measured: density 4.25 g/cm³ (cubic, 298 K).", "Measured: density 4.25 g/cm³.", "Measured: density 4.25 g/cm³ (given as specific gravity).", "Measured: formation enthalpy -2.39 eV/atom (298 K).", "Measured: formation enthalpy -459 kJ/mol (298 K, thermochemical tables).", "Measured: formation enthalpy -463.6 kJ/mol, or -2.402 eV/atom (298.15 K, solution calorimetry and equilibria).", "Measured: smallest direct gap 3.94 eV (NaCl structure, 2 K, at X).", "Measured: volume 32.58 Å³/atom (diffraction)."], "notes_on_the_results": {"notes": ["Through its 6 S, Ba shares edges with 12 Ba, and corners with 6 Ba (Ba–S–Ba 180°).", "Learned potentials relaxed some other structures of this formula and put them higher, and DFT didn't calculate them. The nearest is in space group P6_3/mmc, and is estimated to lie about 160 meV per atom higher.", "The relaxed crystal is itself among the listed phases, one from the Materials Project, and the Materials Project or the COD lists a sample in its space group.", "No moments survive from a start with parallel spins.", "The band gap is indirect, from Γ to X. The least direct gap lies at X."]}, "run_times": {"relaxation_and_ground_state": ["r²SCAN+rVV10 single point, 2 runs (2 atoms): 6 s (5×5×5 k-mesh, spin-polarised) and 6 s (8×8×8 k-mesh) on 4 vCPUs (AMD EPYC).", "r²SCAN+rVV10 relaxation (2 atoms, 5×5×5 k-mesh, 4 steps): 6 s on 4 vCPUs (AMD EPYC).", "r²SCAN+rVV10 single point with band energies, 3 runs (2 atoms, 5×5×5 k-mesh): from 4 s (bands at 12 k-points) to 5 s (bands at 47 k-points) on 4 vCPUs (AMD EPYC), summing to 13 s.", "Together these used 2.1 vCPU-minutes."]}}